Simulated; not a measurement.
{"formula": "Ba3Si2As4", "space_group": "C2/c", "property": "point defect", "of": {"defect": "As vacancy", "site": ["As", "8f", 0.2394, 0.4276, 0.2545]}, "method": {"name": "DD-RSH-CAM supercell at one k-point, with the atoms held where r²SCAN+rVV10 left them after a search in PBEsol, and corrected for its size", "program": "VASP 6.6.1, with our DFT code for the band gap and the permittivities, and pydefect 0.10.1 for the correction", "known_error": "This sort of defect wasn't checked systematically, but donors' levels deeper than 0.1 eV were 0.4 eV from measured ones on average, and anion vacancies' 0.2 eV."}, "notes": ["VASP then ran DD-RSH-CAM on four of the defect's structures and on the perfect cell, with the atoms held. Those are the states that were stable in r²SCAN or might become so, and the hybrid hasn't tested any other charge. The valence-band top is the perfect cell's highest level, moved by r²SCAN's step from its k-point to the true top, and the gap of 1.4 eV is DD-RSH-CAM's by our DFT code. DD-RSH-CAM's share of exact exchange falls from 100% at short range to 12% at long range, which is the inverse of the crystal's electronic permittivity, and is half way between at 0.4 Å.", "Only the nearest neighbours are listed, so longer bonds may be left out.", "A shallow level's depth isn't the hybrid's own, since the model takes its mass and permittivity from the study in r²SCAN."], "caution": "Some of these results are doubtful; see the notes after them.", "structure": {"cell": {"a": 9.566, "b": 17.481, "c": 7.718, "beta": 122.58}, "sites": [["Ba", "4e", 0, 0.0565, 0.25], ["Ba", "4e", 0, 0.5659, 0.25], ["Ba", "4e", 0, 0.8097, 0.25], ["Si", "8f", 0.148, 0.3186, 0.3435], ["As", "8f", 0.2394, 0.4276, 0.2545], ["As", "8f", 0.2455, 0.198, 0.2945]], "relaxed_in": "r²SCAN+rVV10", "starting_structure": "a measured one from the Crystallography Open Database"}, "values": {"host_band_gap_eV": 1.42, "stable_charges": [3, 1, 0], "further_charges_may_be_stable": true, "transition_levels": [{"charges": "+3/+1", "above_valence_band_eV": 0.38, "below_conduction_band_eV": 1.05}, {"charges": "+1/0", "above_valence_band_eV": 1.41, "below_conduction_band_eV": 0.02, "kind": "shallow donor"}]}, "ground_state": {"method": "r²SCAN+rVV10", "program": "our DFT code", "energy_above_hull_meV_per_atom": 0, "magnetic_order": "none"}, "notes_on_the_results": {"notes": ["Charges from +3 to −1 were calculated, in a supercell of 54 atoms whose images lie 10.9 Å apart. There, at one mean-value k-point, away from Γ, VASP relaxed ten defect structures with PBEsol, and then, with r²SCAN+rVV10, the best at each charge that the defect held. A relaxation stops, often at its first step in the second functional, once it is predicted to gain under 4 meV more in the first or 8 meV in the second, and that gain is counted. One that runs out of steps may have up to 50 meV left. The size correction (after Kumagai and Oba) uses a static permittivity of 16 to 21 by axis. Of two sites it is on the one that is lowest at a charge of +1, by 0.19 eV in PBEsol. Its other charges were started only there, and on another site its levels may differ.", "As the Fermi level rises through the gap, the defect's charge goes from +3 to +1, then 0. (+3/+1) lies 0.38 eV above the valence-band top and 1.05 eV below the conduction-band bottom. It takes more than one electron at once, but there the charge +2 lies 0.08 eV higher, so near that a negative U isn't shown. (+1/0) is shallow: no deeper state of its electron was found, and a hydrogen-like model with a calculated band mass of 0.4 free-electron masses binds it by roughly 0.017 eV. No negative state was found to be stable in the gap.", "Counting from the valence-band top, the study from r²SCAN+rVV10's energies, in HSE06's gap of 1.3 eV, has (+3/+1) at 0.18 eV; (+1/0) shallow, about 0.017 eV from the conduction-band bottom by a hydrogen-like model. That puts (+3/+1) 1.14 eV below HSE06's conduction-band bottom.", "At a charge of +1, its nearest Si (at first 2.35 Å away) moves about 0.2 Å inwards. At a charge of +3, one Si atom nearby moves 1.0 Å away from the site, and then has 1 Si at 2.30 Å and 3 As at 2.32 to 2.79 Å.", "No search was made for a distortion that traps its electron on the host's atoms, and one so light is taken to stay free.", "The remaining notes are on the crystal's structure and ground state.", "At its size, the gap in r²SCAN+rVV10 is typically 20 to 40% too narrow, by our tests, and can be under half the real one."]}, "run_times": {"this_property": ["Our DFT code, r²SCAN DFPT permittivity and Born charges with their ground state (18 atoms, 48 k-points, further k-points of its own for the field's response): 7 s on one H100 GPU.", "Our DFT code, RPA@r²SCAN dielectric matrix at one q-point with its ground state (18 atoms, 1 k-point, 2,269 empty bands, 100 eV screening cutoff): 38 s on 16 vCPUs (AMD EPYC).", "Our DFT code, DD-RSH-CAM single point (18 atoms, 36 k-points): 5.0 min on 32 vCPUs (AMD EPYC).", "Our DFT code, DD-RSH-CAM's screened stand-in single point with band energies (18 atoms, 36 k-points, bands at 4 k-points): 3.6 min on 32 vCPUs (AMD EPYC).", "Our DFT code, r²SCAN single point (18 atoms, 3×3×3 k-mesh): 14 s on 4 vCPUs (AMD EPYC).", "Our DFT code, r²SCAN single point (18 atoms, 80 k-points): 10 s on 16 vCPUs (AMD EPYC).", "Our DFT code, r²SCAN single point with band energies, 4 runs (18 atoms, 3×3×3 k-mesh): from 8 s (bands at 15 k-points) to 19 s (bands at 71 k-points) on 16 vCPUs (AMD EPYC), summing to 46 s.", "Our DFT code, r²SCAN single point with band energies (18 atoms, 36 k-points, bands at 4 k-points): 11 s on 4 vCPUs (AMD EPYC 9R45).", "Our DFT code, HSE06 single point with band energies (18 atoms, 36 k-points, bands at 4 k-points): 2.5 min on 32 vCPUs (AMD EPYC).", "Our DFT code, r²SCAN DFPT Γ-point phonons, permittivity and Born charges with their ground state (18 atoms, 48 k-points, further k-points of its own for the field's response): 9 s on one H100 GPU.", "pydefect, finite-size charge corrections, 14 runs: 2 to 3 s each on 4 vCPUs (AMD EPYC), summing to 31 s.", "Its runs, timed or not, include those on the perfect crystal, and the semilocal search for the defect's structures."]}}